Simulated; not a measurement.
{"formula": "BiFeO3", "space_group": "C2/m", "property": "Bader charges", "method": {"name": "r²SCAN+U (U = 2.5 eV on Fe), with Bader's analysis of the density", "program": "our DFT code", "known_error": "In our tests on over 100 crystals, our DFT code's and VASP's mean charges of an element differed by 0.01 e in the median, and by about 0.3 e at most, in perchlorates, where our DFT code's match a calculation with all the electrons."}, "notes": ["A Bader charge is not an oxidation state: in a salt it's usually smaller, and in an alloy it also counts how the atoms share the space.", "Our own script averages the atoms' charges, and gives any maximum of the density on a bond between two like atoms of a non-metal or metalloid to those atoms.", "The values leave out spin–orbit coupling.", "The remaining notes are on the crystal's structure and ground state.", "A real form can lie above another if it is made at high pressure or temperature. DFT can also misrank two forms, as r²SCAN puts rutile above anatase, and hcp Co above bcc.", "In our tests on oxides, the gap in r²SCAN with a U missed measured ones by 0.5 eV on average, and was about as often too wide as too narrow.", "With spin–orbit coupling a gap in r²SCAN+U is usually too narrow, so it needn't be nearer the real one than the gap without.", "r²SCAN+U can choose the wrong magnetic order, or give one to a crystal that really has none."], "caution": "The crystal's structure or ground state is in some doubt; see the notes after the results.", "values": {"mean_charges_e": {"Bi": 1.94, "Fe": 1.9, "O": -1.28}, "mean_basin_volumes_Å3": {"Bi": 17.6, "Fe": 7.6, "O": 12.1}}, "structure": {"cell": {"a": 17.795, "b": 7.856, "c": 5.581, "beta": 108.44}, "sites": [["Bi", "4i", 0.0836, 0, 0.7753], ["Bi", "4i", 0.2529, 0, 0.5407], ["Bi", "4i", 0.4139, 0, 0.2108], ["Fe", "4e", 0.25, 0.25, 0], ["Fe", "8j", 0.0825, 0.2479, 0.3188], ["O", "4g", 0, 0.2182, 0], ["O", "4h", 0, 0.1828, 0.5], ["O", "4i", 0.1148, 0, 0.4151], ["O", "4i", 0.2298, 0, 0.9189], ["O", "4i", 0.442, 0, 0.6301], ["O", "8j", 0.1534, 0.2896, 0.7032], ["O", "8j", 0.1796, 0.2765, 0.2271]], "relaxed_in": "r²SCAN+U (U = 2.5 eV on Fe)", "starting_structure": "a calculated one from the Alexandria database"}, "ground_state": {"method": "r²SCAN+U", "program": "our DFT code", "energy_above_hull_meV_per_atom": 15, "magnetic_order": "antiferromagnetic"}, "notes_on_the_results": {"notes": ["The remaining notes are on the crystal's structure and ground state.", "Another structure of this formula, a measured one (COD 2102909) in space group R3c, lies 11 meV per atom below the crystal.", "The ground state's band edges weren't searched for again with spin–orbit coupling, so its gap with that may be too wide."]}, "run_times": {"this_property": ["Our DFT code, r²SCAN+U single point with Bader charges (30 atoms, 120 k-points, spin-polarised): 2.3 min on 16 vCPUs (Intel Xeon)."]}}